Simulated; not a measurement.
{"material": "amorphous Sb₁₉As₁₅Se₆₆", "family": "infrared chalcogenide glasses", "design": {"base": "Se", "second": "Sb", "second_percent": 19, "third": "As", "third_percent": 15, "fourth": null, "fourth_percent": 0}, "nominal_atomic_percent": {"As": 15.0, "Sb": 19.0, "Se": 66.0}, "method": "One cell of this glass. A learned potential (a NEP) made a melt of about 100 atoms at 1400 K. The DFT code then cooled it on r²SCAN+rVV10's own forces, from 1200 to 300 K at 14 K/ps under 0.3 GPa, at Γ, with large-core PAW datasets, a cutoff of 300 eV, a smearing of 0.15 eV, steps of 10 fs and a loose convergence of the electrons. It then relaxed the atoms and the volume at 0 K, with its usual datasets. One cell's values scatter about the glass's. The load was chosen to bring six trial glasses near their measured densities when a learned potential cooled them. So fast a quench leaves more disorder than a real glass has, and the composition may really crystallise or unmix. The DFT code calculated the cells in r²SCAN+rVV10 at Γ, without spin. A cell counts as relaxed if no force is over 0.15 eV/Å. A learned potential proposes how the ions follow a strain or a field, and directions in which it slides are pinned. That can leave one cell's modulus a fifth too high. The moduli are Voigt's averages, an upper bound. Neighbours are counted within 0.4 Å of the sum of their covalent radii but not across four-membered rings, and their means are over the atoms. The mean bond length averages each kind of bond's median. The formation energy is from the elements' crystals, in the same build and at the same cutoff but on their own k-meshes, with no correction. The electrons' responses are plain r²SCAN's. ε∞ and the Born charges are by perturbation theory, on a shifted 2×2×2 mesh. The spectrum is the DFT code's, of independent electrons on a 2×2×2 mesh, with the empty bands raised by HSE06's shift. Tauc's line is fitted where α is 100,000 to 400,000 per cm. The index is at 1550 nm, from that spectrum alone. The index leaves out the defects' absorption, below the Tauc gap or under 0.25 eV in r²SCAN. From that cut up to the foot of the range of Tauc's fit, or to 0.2 eV above the cut if that is higher, ε₂ is capped by a curve of Tauc's form, (1 − cut/E)², which is scaled to meet the spectrum there, so that ε₂ falls to zero with no step. That shape is a choice. The cut, and the share of ε₂ that the cap keeps, are the whole glass's. A nearly gapless cell's index can be a fifth from the others'. In plain r²SCAN this cell's gap is 1.34 eV at Γ, but 1.16 eV on the spectrum's mesh, so a gap at Γ overstates its band gap.", "check_against_measurements": "None of these values has been checked against measurements.", "atoms_in_the_cell": {"As": 15, "Sb": 19, "Se": 66}, "density_g_per_cm3": 4.705, "youngs_modulus_gpa": null, "mean_coordination": 2.38, "mean_bond_length_angstrom": 2.514, "formation_energy_ev_per_atom": -0.087, "static_dielectric_constant": 14.883, "refractive_index": 2.935, "tauc_gap_ev": 1.57, "bulk_modulus_gpa": null, "shear_modulus_gpa": null, "electronic_dielectric_constant": 8.677, "hse06_gap_between_levels_at_gamma_ev": 1.835, "failures": [], "structure_relaxed_by_dft": {"cubic_cell_side_angstrom": 14.506, "positions_angstrom": {"As": [[3.131, 6.658, 5.26], [7.529, 11.334, 0.691], [1.276, 14.359, 5.571], [12.792, 12.61, 5.85], [2.848, 8.242, 0.133], [0.228, 9.14, 9.899], [2.902, 1.698, 5.784], [8.696, 4.495, 14.139], [11.402, 13.902, 9.026], [13.232, 2.63, 0.619], [3.868, 5.996, 8.486], [13.644, 9.143, 3.116], [2.346, 8.99, 2.481], [13.43, 2.184, 7.59], [6.094, 14.489, 0.867]], "Sb": [[5.686, 8.436, 12.256], [10.341, 8.043, 1.133], [12.721, 5.551, 8.732], [13.551, 12.612, 11.503], [9.338, 5.672, 5.521], [0.439, 3.139, 11.221], [9.804, 12.306, 3.767], [8.23, 10.982, 11.481], [5.468, 14.13, 6.217], [3.674, 3.992, 12.527], [1.59, 0.222, 0.029], [5.691, 5.972, 1.411], [5.949, 2.893, 9.623], [6.318, 3.529, 6.285], [10.203, 1.716, 3.092], [3.705, 12.369, 3.039], [8.161, 8.087, 8.629], [12.024, 13.083, 0.382], [8.916, 0.93, 11.737]], "Se": [[7.352, 10.412, 2.988], [3.135, 0.264, 2.339], [11.253, 8.358, 11.046], [3.217, 4.591, 3.982], [3.775, 9.751, 7.542], [1.647, 5.413, 11.583], [13.521, 8.455, 6.382], [11.757, 7.635, 3.258], [3.203, 5.906, 0.517], [5.608, 5.467, 10.061], [5.988, 10.312, 6.912], [6.716, 12.377, 7.758], [1.832, 10.931, 10.237], [1.89, 0.737, 7.733], [14.304, 11.996, 1.24], [1.863, 2.814, 14.083], [9.399, 5.576, 1.682], [5.201, 6.538, 6.563], [11.668, 11.453, 12.855], [13.132, 7.254, 11.994], [12.369, 3.732, 11.634], [1.119, 11.316, 12.452], [12.78, 10.341, 9.182], [14.431, 0.979, 1.904], [11.322, 14.415, 6.691], [8.051, 8.215, 2.347], [0.726, 7.301, 2.954], [11.167, 10.896, 5.558], [5.433, 0.879, 13.198], [0.94, 8.219, 7.712], [13.99, 11.93, 7.817], [8.382, 13.603, 0.748], [6.624, 14.19, 11.588], [7.866, 3.259, 11.393], [9.256, 10.381, 9.153], [2.512, 12.326, 5.444], [12.788, 6.21, 6.227], [7.647, 2.752, 1.06], [13.157, 1.003, 9.683], [3.687, 8.271, 9.399], [12.333, 5.451, 13.259], [10.886, 1.968, 0.611], [10.125, 6.6, 9.82], [5.683, 10.748, 11.087], [13.004, 4.352, 2.262], [8.236, 8.564, 12.5], [13.557, 0.217, 12.99], [11.716, 14.104, 3.426], [9.231, 0.438, 9.217], [8.907, 8.193, 6.165], [7.54, 1.194, 6.077], [12.125, 3.214, 4.095], [13.958, 9.717, 0.767], [10.591, 11.057, 1.611], [5.392, 3.322, 1.297], [11.401, 3.514, 7.811], [5.134, 8.978, 0.289], [4.255, 8.102, 3.711], [0.433, 3.861, 8.579], [3.658, 2.169, 10.573], [5.285, 12.274, 0.361], [6.043, 13.113, 3.931], [8.264, 4.654, 7.677], [1.425, 3.449, 4.964], [7.313, 4.688, 4.178], [6.733, 5.692, 13.52]]}}, "notes_on_the_results": {"why_null": "Values of youngs_modulus_gpa, bulk_modulus_gpa and shear_modulus_gpa that aren't known to be sound are left out."}, "run_times": ["melt and quench on a learned NEP in LAMMPS, and an anneal on PET-MAD-S 1.6, of which only 4 hot melts are used here, 6 runs (100 atoms): 846 to 991 s each on 4 vCPUs (AMD EPYC).", "r²SCAN+rVV10 dynamics in the DFT code, for one of a quench's four stages, 16 runs (100 atoms): 177 to 339 s each on one H100.", "r²SCAN+rVV10 relaxation, 4 runs (100 atoms): 140 to 518 s each on 8 vCPUs (Intel Xeon).", "r²SCAN optical spectrum and HSE06 levels in the DFT code, 4 runs (100 atoms): 151 to 397 s each on 16 vCPUs (AMD EPYC, Intel Xeon).", "r²SCAN+rVV10 elastic constants in the DFT code, with the ions' moves proposed by the learned potential PET-MAD-S 1.6, 4 runs (100 atoms): 163 to 343 s each on 16 vCPUs (AMD EPYC, Intel Xeon).", "r²SCAN response to a field in the DFT code, 4 runs (100 atoms): 22 to 33 s each on one H100.", "r²SCAN+rVV10 force constants in the DFT code, along moves proposed by the learned potential PET-MAD-S 1.6, 4 runs (100 atoms): 126 to 381 s each on 16 vCPUs (AMD EPYC, Intel Xeon)."]}